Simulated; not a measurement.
{"formula": "HgSnGeO5", "space_group": "C2/c", "property": "Bader charges", "method": {"name": "r²SCAN, with Bader's analysis of the density", "program": "our DFT code", "known_error": "In our tests on over 100 crystals, our DFT code's and VASP's mean charges of an element differed by 0.01 e in the median, and by about 0.3 e at most, in perchlorates, where our DFT code's match a calculation with all the electrons."}, "notes": ["Sites are numbered by element in the order of the structure's list, and are given only where an element's atoms differ by 0.05 e or more.", "A Bader charge is not an oxidation state: in a salt it's usually smaller, and in an alloy it also counts how the atoms share the space.", "Our own script averages the atoms' charges, and gives any maximum of the density on a bond between two like atoms of a non-metal or metalloid to those atoms.", "The values leave out spin–orbit coupling.", "The remaining notes are on the crystal's structure and ground state.", "The gap of an oxide of Zn, Cd, In or tetravalent Sn in r²SCAN is often half the real one."], "values": {"mean_charges_e": {"Hg": 1.15, "Sn": 2.65, "Ge": 2.47, "O": -1.25}, "charges_of_unlike_sites_e": {"O1": -1.2, "O2": -1.28, "O3": -1.26}, "mean_basin_volumes_Å3": {"Hg": 19.0, "Sn": 9.7, "Ge": 8.0, "O": 14.1}}, "structure": {"cell": {"a": 7.115, "b": 8.881, "c": 7.522, "beta": 115.77}, "sites": [["Hg", "4e", 0, 0.3274, 0.25], ["Sn", "4a", 0, 0, 0], ["Ge", "4e", 0, 0.6762, 0.25], ["O", "4e", 0, 0.0856, 0.25], ["O", "8f", 0.0923, 0.2127, 0.6135], ["O", "8f", 0.185, 0.4538, 0.9059]], "relaxed_in": "r²SCAN", "starting_structure": "a calculated one from the Alexandria database"}, "ground_state": {"method": "r²SCAN", "program": "our DFT code", "energy_above_hull_meV_per_atom": 14, "magnetic_order": "none"}, "run_times": {"this_property": ["Our DFT code, r²SCAN single point with Bader charges (16 atoms, 175 k-points): 19 s on 16 vCPUs (Intel Xeon)."]}}